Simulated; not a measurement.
{"formula": "K3GaSb2", "space_group": "Ibam", "property": "Bader charges", "method": {"name": "r²SCAN+rVV10, with Bader's analysis of the density", "program": "our DFT code", "known_error": "In our tests on over 100 crystals, our DFT code's and VASP's mean charges of an element differed by 0.01 e in the median, and by about 0.3 e at most, in perchlorates, where our DFT code's match a calculation with all the electrons."}, "notes": ["A Bader charge is not an oxidation state: in a salt it's usually smaller, and in an alloy it also counts how the atoms share the space.", "Our own script averages the atoms' charges, and gives any maximum of the density on a bond between two like atoms of a non-metal or metalloid to those atoms.", "The values leave out spin–orbit coupling.", "The remaining notes are on the crystal's structure and ground state.", "Without spin–orbit coupling, a narrow gap in r²SCAN+rVV10 of a compound of Sb, Te, Hg or Tl can be too wide as well as too narrow."], "values": {"mean_charges_e": {"K": 0.75, "Ga": 0.26, "Sb": -1.25}, "mean_basin_volumes_Å3": {"K": 26.3, "Ga": 20.3, "Sb": 60.5}}, "structure": {"cell": {"a": 8.517, "b": 14.477, "c": 7.229}, "sites": [["K", "4a", 0, 0, 0.25], ["K", "8j", 0.1906, 0.3259, 0], ["Ga", "4b", 0.5, 0, 0.25], ["Sb", "8j", 0.1854, 0.5921, 0]], "relaxed_in": "r²SCAN+rVV10", "starting_structure": "a calculated one from the Open Quantum Materials Database"}, "ground_state": {"method": "r²SCAN+rVV10", "program": "our DFT code", "energy_above_hull_meV_per_atom": 14, "magnetic_order": "none"}, "run_times": {"this_property": ["Our DFT code, r²SCAN+rVV10 single point with Bader charges (12 atoms, 96 k-points): 32 s on 4 vCPUs (AMD EPYC)."]}}